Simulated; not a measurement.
{"material": "amorphous Zr₆₇Ta₁₅Si₁₀Cu₈", "family": "amorphous metals", "design": {"base": "Zr", "second": "Cu", "second_percent": 8, "third": "Si", "third_percent": 10, "fourth": "Ta", "fourth_percent": 15}, "nominal_atomic_percent": {"Cu": 8.0, "Si": 10.0, "Ta": 15.0, "Zr": 67.0}, "method": "One cell of this glass, which learned potentials quenched from the melt and DFT then relaxed. One cell's values scatter about the glass's. So fast a quench leaves more disorder than a real glass has, and the composition may really crystallise or unmix. VASP then calculated the cells in r²SCAN at one k-point, without spin. A cell counts as relaxed if no force is over 0.15 eV/Å. For the moduli, our DFT code relaxed the atoms of this cell further, to a tolerance of 0.01 eV/Å, in r²SCAN at one k-point, at VASP's volume and with spin treated as in VASP. No atom moved by more than 0.08 Å. Our DFT code then relaxed the atoms again under each of six strains, at ±1%. A cell gives no moduli if an atom then moves by over 0.15 Å. One k-point is coarse for a metal, so a finer mesh could move the moduli either way. The moduli are Voigt's averages, an upper bound. Neighbours are counted within the mean of their solid-angle shells, and their means are over the atoms. The mean bond length averages each kind of bond's median. The formation energy is from the elements' crystals and molecules, whose runs had their own cutoff and k-meshes, with no correction.", "check_against_measurements": {"summary": "Against measurements on amorphous metals, this method's mean error, and its root-mean-square error in a change, were: density 3% high and 9% (31 cases); Young's modulus 9% low and 17% (58 cases, and 2 with no value). Over amorphous materials of all sorts, they were 1% high and 2% for 50 bond lengths, and 1% high and 13% for 53 coordination numbers. No formation energy or thermal conductivity was compared. Magnetisations were compared almost only for alloys rich in Fe, Co and Ni. The spins start parallel, so a dilute alloy can keep a moment here and really be no ferromagnet, as Co₄₅Y₅₅ did, with 0.12 T. Moduli for which DFT relaxed the atoms under strain, as here, weren't compared with measurements. In those that were, a learned potential proposed how the atoms shift, which relaxes them less fully, and so gives stiffer values. So this record's method is probably further below measured moduli, on average, than that comparison shows.", "properties": {"density": {"bar": "missed, with an error in a change of 9%, against a bar of 5.5% and 80% for predicting no change", "least_change_taken_as_resolved": "10%"}, "Young's modulus": {"bar": "unchecked", "least_change_taken_as_resolved": "22%"}}}, "atoms_in_the_cell": {"Cu": 8, "Si": 10, "Ta": 16, "Zr": 69}, "density_g_per_cm3": 7.757, "youngs_modulus_gpa": 78.035, "mean_coordination": 12.311, "mean_bond_length_angstrom": 3.097, "formation_energy_ev_per_atom": -0.08, "bulk_modulus_gpa": 107.536, "shear_modulus_gpa": 28.293, "failures": [], "structure_from_the_learned_potential": {"cubic_cell_side_angstrom": 12.895, "positions_angstrom": {"Cu": [[6.693, 0.498, 5.072], [6.232, 11.765, 3.185], [7.256, 9.802, 6.267], [12.703, 5.815, 4.293], [5.795, 3.765, 2.014], [7.244, 2.154, 0.529], [6.725, 2.439, 10.744], [2.32, 3.697, 11.51]], "Si": [[4.807, 9.491, 12.805], [6.347, 6.444, 1.168], [11.623, 11.193, 4.985], [0.143, 5.15, 7.778], [10.639, 12.624, 0.722], [3.997, 12.624, 11.262], [11.374, 7.947, 0.538], [9.235, 0.627, 9.19], [0.304, 0.313, 8.569], [8.719, 5.673, 4.663]], "Ta": [[3.745, 10.639, 2.214], [10.208, 2.332, 0.618], [12.448, 3.295, 12.013], [2.57, 9.125, 4.342], [10.474, 10.32, 12.396], [3.958, 7.884, 1.798], [2.083, 8.99, 9.297], [9.348, 7.356, 8.377], [4.786, 2.092, 6.162], [0.037, 1.207, 0.976], [2.848, 0.142, 1.01], [4.646, 9.938, 10.272], [8.856, 4.429, 7.146], [3.102, 7.672, 11.706], [8.129, 11.843, 7.539], [6.402, 9.12, 1.824]], "Zr": [[10.387, 3.509, 4.564], [9.665, 7.834, 11.051], [10.973, 9.957, 2.528], [8.504, 8.425, 3.952], [0.656, 3.771, 5.481], [5.725, 4.577, 7.303], [8.828, 11.554, 4.663], [1.558, 7.217, 6.597], [6.445, 12.433, 9.936], [3.491, 12.062, 4.892], [2.12, 6.139, 3.265], [6.105, 6.33, 3.699], [10.831, 6.608, 2.845], [8.454, 11.199, 1.687], [0.945, 10.727, 6.736], [4.175, 6.823, 5.694], [4.073, 9.573, 7.159], [4.409, 7.103, 8.864], [9.501, 2.967, 10.704], [4.718, 2.12, 12.459], [12.528, 0.859, 5.785], [5.701, 12.1, 0.388], [8.448, 4.532, 2.186], [11.158, 2.681, 7.944], [8.701, 7.752, 0.95], [7.307, 4.578, 12.379], [1.734, 1.441, 3.612], [12.763, 10.918, 9.998], [7.655, 5.409, 9.596], [9.181, 1.35, 6.047], [10.945, 12.091, 7.528], [1.566, 0.893, 11.352], [9.621, 10.687, 9.7], [4.651, 4.613, 10.453], [1.515, 5.97, 10.022], [4.033, 5.281, 0.514], [2.232, 1.379, 6.831], [7.25, 7.022, 6.525], [8.488, 0.269, 12.002], [3.817, 3.898, 4.291], [7.02, 9.198, 8.852], [0.907, 2.971, 9.279], [4.179, 1.88, 9.159], [0.786, 5.898, 0.269], [5.026, 1.311, 2.836], [0.896, 11.402, 3.313], [9.961, 9.412, 6.519], [11.139, 5.39, 9.671], [11.113, 0.555, 3.261], [12.334, 3.79, 2.2], [7.456, 10.078, 11.892], [10.505, 5.288, 12.819], [7.135, 2.099, 8.13], [2.916, 4.424, 7.547], [12.612, 8.588, 4.683], [0.108, 8.342, 11.391], [2.304, 3.056, 1.247], [0.967, 8.662, 1.739], [6.08, 7.394, 11.592], [2.467, 10.497, 12.162], [10.941, 6.255, 6.252], [5.399, 12.275, 7.128], [11.438, 0.571, 10.955], [2.835, 11.94, 8.933], [8.236, 1.274, 2.784], [5.5, 9.558, 4.459], [0.107, 11.395, 0.268], [12.164, 8.194, 8.4], [7.043, 3.434, 4.818]]}}, "structure_relaxed_by_dft": {"cubic_cell_side_angstrom": 12.879, "positions_angstrom": {"Cu": [[6.606, 0.51, 5.12], [6.196, 11.826, 3.147], [7.366, 9.591, 6.277], [12.628, 5.722, 4.438], [5.867, 3.844, 1.97], [7.284, 2.138, 0.56], [6.624, 2.733, 10.423], [2.312, 3.676, 11.461]], "Si": [[4.801, 9.481, 12.819], [6.357, 6.388, 1.162], [11.596, 11.178, 4.985], [0.14, 5.156, 7.777], [10.682, 12.552, 0.681], [4.045, 12.659, 11.212], [11.374, 7.901, 0.588], [9.159, 0.516, 9.262], [0.254, 0.268, 8.547], [8.714, 5.646, 4.681]], "Ta": [[3.649, 10.648, 2.189], [10.19, 2.252, 0.608], [12.35, 3.212, 11.978], [2.62, 9.071, 4.228], [10.599, 10.282, 12.358], [4.009, 7.816, 1.883], [2.062, 9.063, 9.288], [9.378, 7.466, 8.361], [4.595, 2.146, 6.04], [0.045, 1.201, 1.008], [2.907, 0.16, 1.016], [4.674, 9.939, 10.276], [8.788, 4.333, 7.141], [3.09, 7.641, 11.749], [8.014, 11.814, 7.467], [6.412, 9.116, 1.879]], "Zr": [[10.425, 3.506, 4.606], [9.656, 7.835, 11.027], [10.948, 9.929, 2.557], [8.557, 8.39, 3.958], [0.874, 3.765, 5.51], [5.71, 4.465, 7.389], [8.766, 11.488, 4.64], [1.623, 7.223, 6.571], [6.463, 12.435, 9.9], [3.474, 12.142, 4.822], [2.011, 6.145, 3.249], [6.157, 6.41, 3.712], [10.86, 6.526, 2.852], [8.504, 11.166, 1.674], [0.927, 10.714, 6.735], [4.207, 6.833, 5.713], [4.14, 9.56, 7.218], [4.369, 7.108, 8.909], [9.437, 2.917, 10.672], [4.806, 2.13, 12.396], [12.48, 0.982, 5.704], [5.692, 12.08, 0.389], [8.497, 4.48, 2.21], [11.115, 2.77, 7.893], [8.706, 7.732, 0.97], [7.325, 4.57, 12.345], [1.797, 1.504, 3.606], [12.637, 10.827, 9.909], [7.751, 5.461, 9.598], [9.12, 1.406, 5.917], [10.841, 12.226, 7.411], [1.597, 0.919, 11.391], [9.572, 10.656, 9.65], [4.566, 4.671, 10.524], [1.465, 5.947, 10.073], [3.965, 5.27, 0.563], [2.178, 1.288, 6.867], [7.2, 6.86, 6.605], [8.478, 0.196, 12.032], [3.853, 4.038, 4.102], [7.028, 9.152, 8.895], [0.87, 2.938, 9.259], [4.16, 1.924, 9.096], [0.67, 5.883, 0.313], [4.992, 1.446, 2.756], [0.882, 11.435, 3.405], [10.133, 9.424, 6.537], [11.133, 5.376, 9.718], [11.0, 0.499, 3.247], [12.321, 3.743, 2.208], [7.515, 10.063, 11.935], [10.485, 5.259, 12.803], [7.128, 1.922, 7.938], [2.946, 4.469, 7.628], [12.701, 8.534, 4.615], [0.109, 8.283, 11.391], [2.312, 3.046, 1.211], [1.004, 8.716, 1.688], [6.12, 7.398, 11.603], [2.443, 10.511, 11.972], [10.863, 6.206, 6.336], [5.22, 12.326, 7.127], [11.438, 0.535, 10.949], [2.735, 11.903, 8.983], [8.147, 1.24, 2.844], [5.489, 9.658, 4.488], [0.217, 11.445, 0.363], [12.263, 8.07, 8.367], [6.968, 3.456, 4.794]]}}, "run_times": ["tight r²SCAN relaxation in our DFT code, 6 runs (97 to 103 atoms): 54 to 157 s each on 16 vCPUs (AMD EPYC, Intel Xeon).", "r²SCAN relaxations in our DFT code at a strain of each sign, 28 runs (97 to 103 atoms): 82 to 263 s each on 16 vCPUs (AMD EPYC, Intel Xeon)."]}